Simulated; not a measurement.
{"formula": "CaCoRuGe2", "space_group": "I-4m2", "property": "relaxed structure and formation energy", "method": {"name": "r²SCAN", "program": "dft", "known_error": "On magnetic metals in our tests, it missed measured formation enthalpies by 0.08 eV per atom and volumes by 2% on average. Its competing phases and elements may have used any of our builds. Put on one zero, their energies agreed within 0.13 meV per atom in nine of ten, but about one magnetic run in fifty ended in another state."}, "notes": ["A learned potential took the relaxation's first steps, and DFT finished it. No distortion of lower symmetry was looked for, except any that an order of spins or orbitals brings, so the crystal may be unstable against one.", "The hull is built from a list of measured and predicted phases of these elements, in the same method. Most of those were relaxed by a learned potential and then loosely by DFT, which in a few left the potential's cell as it was.", "In our tests the cohesive energies of 22 transition metals missed by 0.4 eV per atom on average, and a compound carries its elements' errors in proportion.", "The states at the Fermi level are averaged over about 0.1 eV.", "Our list of phases has no other structure of this formula, so none was compared.", "r²SCAN puts the magnetic metals Cr, Fe and Co too low in energy beside many of their compounds, so one that has been made can seem unstable, most of all where that element is among its competing phases. In our tests, the formation energies of CoSb, Co₂P, Zr₂Co, HfCo₂, FeGe, FeSi and Cr₃Si lay about 0.1 to 0.2 eV per atom above measured ones, but those of Pt's alloys with Cr or Fe (CrPt₃, FePt, FePt₃ and Fe₃Pt) lay about as far below."], "caution": "Some of these results are doubtful; see the notes after them.", "structure": {"cell": {"a": 4.086, "c": 10.249}, "sites": [["Ca", "2a", 0, 0, 0], ["Co", "2c", 0, 0.5, 0.25], ["Ru", "2d", 0, 0.5, 0.75], ["Ge", "4e", 0, 0, 0.3689]], "relaxed_in": "r²SCAN", "before_relaxation": {"source": "a calculated one, made by putting other elements into a structure from the Materials Project or the Crystallography Open Database and relaxing it with the learned potential PET-OMat", "space_group": "I-4m2", "cell": {"a": 4.137, "c": 10.236}, "sites": [["Ca", "2a", 0, 0, 0], ["Co", "2c", 0, 0.5, 0.25], ["Ru", "2d", 0, 0.5, 0.75], ["Ge", "4e", 0, 0, 0.3682]]}}, "values": {"formation_energy_eV_per_atom": -0.468, "energy_above_hull_meV_per_atom": 11, "cohesive_energy_eV_per_atom": 4.64, "band_gap_eV": 0.0, "states_at_fermi_level_per_eV_per_atom": 0.52, "unenhanced_sommerfeld_coefficient_mJ_per_K2_per_mol_of_atoms": 1.22, "density_g_per_cm3": 6.7, "volume_Å3_per_atom": 17.11, "magnetic_order": "antiferromagnetic", "kind_of_order_is_decided_in_this_method": false, "net_moment_μB_per_formula_unit": 0.0, "dimensions_of_bonding": 3, "is_polar": false, "nearest_neighbours_Å": {"Co–Ge": 2.38, "Ru–Ge": 2.38, "Ca–Ge": 3.19}, "neighbours": {"Ca": "8 Ge at 3.19 Å, 4 Co at 3.28 Å and 4 Ru at 3.28 Å [2 more Ge at 3.78 Å]", "Co": "4 Ge at 2.38 Å, 4 Ru at 2.89 Å and 4 Ca at 3.28 Å", "Ru": "4 Ge at 2.38 Å, 4 Co at 2.89 Å and 4 Ca at 3.28 Å", "Ge": "2 Co at 2.38 Å, 2 Ru at 2.38 Å, 1 Ge at 2.69 Å and 4 Ca at 3.19 Å [1 more Ca at 3.78 Å]"}, "lowest_mixture_of_other_formulas": [{"formula": "CaCo2Ge2", "space_group": "I4/mmm", "share_of_atoms": 0.5, "formation_energy_eV_per_atom": -0.398, "structure_is_from": "the Materials Project"}, {"formula": "CaRu2Ge2", "space_group": "I4/mmm", "share_of_atoms": 0.5, "formation_energy_eV_per_atom": -0.56, "structure_is_from": "the Materials Project"}], "energy_above_that_mixture_meV_per_atom": 11}, "notes_on_the_results": {"notes": ["The formation energy is relative to fcc Ca, ferromagnetic fcc Co (lower in r²SCAN than its usual form), hcp Ru and diamond Ge.", "The relaxed crystal is itself among the listed phases, one from OQMD.", "The magnetic order is undecided, since the lowest states are too close to rank with confidence. Only some starts reach its moments, and DFT often gives such a metal moments that the real one lacks, so this one's may not be real."]}, "run_times": {"relaxation_and_ground_state": ["The learned potential PET-OMat, first guess at the structure, which DFT may not use (5 atoms): 8 s on 4 vCPUs (AMD EPYC).", "r²SCAN single point, 12 runs: from 9 s (5 atoms, 392 k-points, light settings) to 63 s (10 atoms, 200 k-points, spin-polarised, light settings) on 4 vCPUs (Intel Xeon), summing to 4.2 min.", "r²SCAN single point, 2 runs (10 atoms, spin-polarised): 13 s (288 k-points, light settings) and 51 s (576 k-points) on 16 vCPUs.", "r²SCAN relaxation, 2 runs (5 atoms, 512 k-points): 23 s (6 steps) and 29 s (5 steps) on 4 vCPUs (Intel Xeon).", "r²SCAN relaxation (10 atoms, 240 k-points, spin-polarised, 5 steps): 19 s on 16 vCPUs (AMD EPYC).", "r²SCAN single point with band energies (10 atoms, 576 k-points, bands at 369 k-points, spin-polarised): 3.3 min on 16 vCPUs (Intel Xeon).", "Together these used 95 vCPU-minutes."]}}